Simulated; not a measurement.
{"formula": "ZrSi", "space_group": "Pnma", "property": "optical response and colour of a metal", "method": {"name": "r²SCAN", "program": "dft", "known_error": "In our tests on 21 metals, its reflectance near 633 nm missed the measured one by 4 percentage points in the median, but by 19 to 28 in copper, TiN and AuAl₂, and in an earlier test by 38 in VN."}, "notes": ["The spectrum is that of independent particles, without local fields or spin–orbit coupling. The free electrons' damping isn't calculated, but taken as 0.1 eV. The transitions between bands are smeared by 0.1 eV, and their lifetimes, which would smooth peaks and dips, are left out.", "A reflectance is a flat surface's at normal incidence, and the colour is that of its mirror reflection in daylight. They and ε are means over polarisations. The film is free-standing and has that mean ε, and the sunlight is AM1.5G. The sphere is far smaller than the wavelength, and a value for a range is a mean over photon energy.", "The lowest plasmon is taken as the first energy at which ε₁ rises through zero with an ε₂ under 2, or under 5 if that zero is sharp. The strongest peak of energy loss can lie far higher. Over 8 eV ε₁ often grazes zero, so the plasmon can be many eV wide, and another zero could have counted. Its energy hasn't been tested against measurement."], "values": {"unscreened_plasma_energy_of_free_electrons_eV": 2.88, "polarisation_of_plasmon_and_onset": "none, as they are those of the mean ε", "lowest_plasmon_eV": 18.09, "interband_onset_eV": null, "reflectance_percent": {"450 nm": 44, "550 nm": 48, "633 nm": 52, "650 nm": 53}, "permittivity_at_633_nm": {"ε1": 0.9, "ε2": 19}, "interband_ε2": {"0.5 eV": 60, "0.75 eV": 46, "1 eV": 38, "1.25 eV": 31, "1.5 eV": 26, "2 eV": 18, "3 eV": 15, "5 eV": 10}, "colour_CIELAB": {"L*": 75, "a*": 3, "b*": 4, "C*": 5}, "sunlight_absorbed_by_an_opaque_piece_percent": 46, "daylight_through_a_10_nm_film_percent": 28, "width_of_hyperbolic_range_eV": 0.0, "absorption_of_a_small_sphere_in_water_um2_per_um3": {"400 to 700 nm": 14, "700 to 1350 nm": 4.9}, "mean_interband_ε2_from_800_to_2500_nm": 39}, "structure": {"cell": {"a": 7.006, "b": 3.793, "c": 5.317}, "sites": [["Zr", "4c", 0.1755, 0.25, 0.125], ["Si", "4c", 0.0427, 0.25, 0.637]], "relaxed_in": "r²SCAN", "starting_structure": "a calculated one from the Materials Project"}, "ground_state": {"method": "r²SCAN", "program": "dft", "energy_above_hull_meV_per_atom": 0, "magnetic_order": "none"}, "notes_on_the_results": {"notes": ["The free electrons' plasma energy is 2.88 eV (2.9 along a, 2.8 along b and 2.9 along c). The mean ε₁ first rises through zero at 0.40 eV, but with an ε₂ of 75 that is too damped to count as a plasmon. The lowest zero that is sharp, or has little loss, is the plasmon at 18.09 eV.", "The mean ε₂ of the transitions between bands is already over 1 at 0.3 eV, the lowest energy that is looked at, so no onset is given. A clear window, in which it stays under 1 just above the plasmon, is looked for only where the plasmon lies under 5 eV.", "At 633 nm, by axis, ε is 1.9 + 18i along a, −0.32 + 18i along b and 1.2 + 20i along c. Depending on the polarisation, it reflects 50% along a, 53% along b and 53% along c, a contrast of 2 points by the unrounded values.", "The absorption of a small sphere of it in water has no strong, clear peak between 0.5 and 5 eV, but rises to 45 μm² per μm³ by 5 eV. The sphere's plasmon needs ε₁ near −3.5 and a small ε₂.", "From 6.14 eV to 6.68 eV, ε₁ is negative for one polarisation and positive for another, and that is the widest of several such stretches. But to count as hyperbolic it has to be larger in size than ε₂ in both, and no such range is 0.05 eV wide. Within that stretch it comes nearest at 6.40 eV, where ε is −1.4 + 11i along a, −4.5 + 10i along b and 1.5 + 10i along c."]}, "run_times": {"this_property": ["r²SCAN single point with independent-particle optics (8 atoms, 420 k-points, 62 empty bands): 9.0 min on 4 vCPUs (AMD EPYC)."]}}